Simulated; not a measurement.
{"formula": "MgGeF6", "space_group": "R-3", "property": "lattice thermal conductivity", "of": {"temperature_K": 600}, "method": {"name": "the phonons' Boltzmann equation with three-phonon, four-phonon and isotope scattering, and wave-like tunnelling between branches, on forces from r²SCAN", "program": "The DFT code, phono3py 4.13 and FourPhonon 1.3, with our own scripts for the force constants", "known_error": "In our test of r²SCAN near 300 K on 7 crystals with such strongly damped phonons, it was typically a factor of 1.4 from the measured value, and mostly too low."}, "notes": ["The crystal is taken as perfectly ordered, and any mixing of its elements on one kind of site, as in a solid solution, would usually lower the conductivity, and greatly if their masses differ widely.", "The conductivity is a mean over directions, for the perfect lattice as it is at 0 K, whether or not that survives to this temperature.", "The force constants were fitted to the forces in 170 randomly displaced supercells, with Born charges found by perturbation theory with r²SCAN.", "The strongest bonds set the cubic forces' share, which says little of a loosely held atom.", "The carriers' medians are weighted by the heat that each mode carries, and that of the free path needn't be the product of the other two. These medians follow whichever modes still carry the heat, so more scattering can raise them.", "Branches are counted from the lowest at each wavevector.", "The phonons' mesh has 1,089 wavevectors, and a listed mode's share of the heat is that of all its equivalent wavevectors together. The modes nearest Γ also stand for the longer waves that the mesh misses, so their shares, and those of the lowest frequencies, depend on the mesh. The four-phonon rates are sampled at random, so the lifetime and share of a mode that is scattered mostly that way can be far off.", "Tunnelling between branches is in the conductivity, and is left out of the shares of the heat and of the medians.", "The grains' walls are taken to scatter every phonon. The values by axis within one grain have the bulk crystal's tunnelling.", "Wavevectors q are in the reciprocal axes of the conventional cell.", "The remaining notes are on the crystal's structure and ground state.", "The gap of a halide in r²SCAN is typically 25 to 35% too narrow, by our tests."], "caution": "Some of these results are doubtful; see the notes after them.", "values": {"conductivity_W_per_m_K": 3.7, "conductivity_by_axis_W_per_m_K": {"a": 3.4, "b": 3.4, "c": 4.4}, "isotopically_pure_conductivity_W_per_m_K": 3.8, "conductivity_in_100_nm_grains_W_per_m_K": 3.3, "conductivity_by_axis_within_one_100_nm_grain_W_per_m_K": {"a": 3.0, "b": 3.0, "c": 3.7}, "frequency_below_which_heat_is_carried_in_100_nm_grains_cm-1": {"50%": 80, "90%": 322}, "percent_of_heat_by_the_lowest_three_branches_in_100_nm_grains": 78, "lattice_thermal_diffusivity_mm2_per_s": 1.1, "isochoric_heat_capacity_MJ_per_m3_K": 3.26, "heat_carriers": {"median_free_path_nm": 11, "median_speed_km_per_s": 3.0, "median_lifetime_ps": 3.2, "percent_of_heat_capacity_that_carries_half_the_heat": 1.7}, "frequency_below_which_heat_is_carried_cm-1": {"50%": 74, "90%": 307}, "percent_of_heat_by_frequency_cm-1": {"0 to 50": 26, "50 to 100": 46, "100 to 150": 11, "150 to 200": 2, "200 to 250": 3, "250 to 300": 2, "300 to 350": 4, "350 to 400": 3, "over 400": 4}, "percent_of_heat_by_branch": {"1": 37, "2": 29, "3": 15, "4": 1, "5": 2, "6": 2, "7 to 24": 15}, "modes_that_carry_the_most_heat": [{"branch": 1, "at": "q = (1/11, 0, 0)", "equivalent_wavevectors": 6, "frequency_cm-1": 22, "speed_km_per_s": 4.2, "lifetime_ps": 18, "percent_of_heat": 3.8}, {"branch": 2, "at": "q = (1/11, 0, 0)", "equivalent_wavevectors": 6, "frequency_cm-1": 25, "speed_km_per_s": 4.6, "lifetime_ps": 13, "percent_of_heat": 3.2}, {"branch": 2, "at": "q = (0, 1/11, 1/3)", "equivalent_wavevectors": 6, "frequency_cm-1": 34, "speed_km_per_s": 3.9, "lifetime_ps": 12, "percent_of_heat": 2.3}, {"branch": 3, "at": "q = (1/11, 0, 0)", "equivalent_wavevectors": 6, "frequency_cm-1": 34, "speed_km_per_s": 5.6, "lifetime_ps": 5.7, "percent_of_heat": 2.1}, {"branch": 3, "at": "q = (0, 0, 1/3)", "equivalent_wavevectors": 2, "frequency_cm-1": 46, "speed_km_per_s": 5.3, "lifetime_ps": 13, "percent_of_heat": 2.1}, {"branch": 1, "at": "q = (1/11, 0, 1/3)", "equivalent_wavevectors": 6, "frequency_cm-1": 28, "speed_km_per_s": 2.5, "lifetime_ps": 19, "percent_of_heat": 1.5}, {"branch": 1, "at": "q = (0, 1/11, 1/3)", "equivalent_wavevectors": 6, "frequency_cm-1": 30, "speed_km_per_s": 2.9, "lifetime_ps": 13, "percent_of_heat": 1.4}, {"branch": 3, "at": "q = (1/11, 0, 1/3)", "equivalent_wavevectors": 6, "frequency_cm-1": 57, "speed_km_per_s": 5.0, "lifetime_ps": 4.2, "percent_of_heat": 1.3}], "heat_capacity_weighted_anharmonic_linewidth_percent_of_frequency": 4.9, "cubic_forces_at_classical_thermal_displacements_percent_of_harmonic": 22, "four_phonon_percent_of_heat_carrying_phonons_scattering": 21, "tunnelling_percent_of_conductivity": 15}, "structure": {"cell": {"a": 5.01, "c": 13.119}, "sites": [["Mg", "3a", 0, 0, 0], ["Ge", "3b", 0, 0, 0.5], ["F", "18f", 0.0183, 0.4027, 0.2458]], "relaxed_in": "r²SCAN", "starting_structure": "a calculated one, made by putting other elements into a structure from the Materials Project or the Crystallography Open Database and relaxing it with the learned potential PET-OMat"}, "ground_state": {"method": "r²SCAN", "program": "dft", "energy_above_hull_meV_per_atom": 0, "magnetic_order": "none"}, "notes_on_the_results": {"notes": ["The conductivity would be 26% higher without four-phonon scattering, and 1% lower in the relaxation-time approximation.", "Our own correction for the longest sound waves, which phono3py's mesh samples poorly, gives 8% of the conductivity.", "Tunnelling isn't calculated again for the mean values without four-phonon scattering, with one isotope of each element and in grains, but is held at 0.55 W/(m K).", "By the fitted force constants, the lowest optical mode at Γ is 118 cm⁻¹, with 100% of its kinetic energy on F; and the lowest mode of the waves that double the cell, at q = (0, 1/2, 1), is 82 cm⁻¹, with 49% of its kinetic energy on F, 40% on Ge and 12% on Mg.", "At 600 K its phonons are strongly damped. Heat then also shifts their frequencies, which is left out, and can change the value by a third or more.", "A separate calculation of its harmonic spectrum, by frozen waves, found no imaginary mode at its own wavevectors."]}, "run_times": {"this_property": ["Drawing of randomly displaced supercells: 2 s on 4 vCPUs (AMD EPYC).", "r²SCAN single point, 174 runs: from 6 s (24 atoms, 12 k-points) to 23 s (40 atoms, 12 k-points) on 4 vCPUs (AMD EPYC), summing to 41 min.", "r²SCAN DFPT permittivity and Born charges with their ground state (8 atoms, 98 k-points, further k-points of its own for the field's response): 11 s on 4 vCPUs (AMD EPYC).", "phono3py and FourPhonon, phonon Boltzmann transport with three-phonon scattering and randomly sampled four-phonon processes, after a fit of force constants to given forces (8 atoms, 1,089 three-phonon q-points): 3.4 min on 16 vCPUs (AMD EPYC).", "Together these used 3.6 vCPU-hours."]}}